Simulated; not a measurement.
{"formula": "ErZn3", "space_group": "Pnma", "property": "relaxed structure and formation energy", "method": {"name": "r²SCAN", "program": "our DFT code", "known_error": "On compounds of trivalent lanthanides with 4f in the core in our tests, it missed measured volumes by 1.5% and five formation enthalpies by 0.1 eV per atom on average. Its competing phases and elements may have used one too. Put on one zero, their energies agreed within 0.13 meV per atom in nine of ten, but about one magnetic run in fifty ended in another state."}, "notes": ["A learned potential took the relaxation's first steps, and DFT finished it. No distortion of lower symmetry was looked for, except any that an order of spins or orbitals brings, so the crystal may be unstable against one.", "The hull is built from a list of measured and predicted phases of these elements, in the same method. Most of those were relaxed by a learned potential and then loosely by DFT, which in a few left the potential's cell as it was.", "The states at the Fermi level are averaged over about 0.1 eV.", "A label such as Zn1 counts that element's sites, in the structure's order.", "The formation energy is relative to hcp Er (taken without spin, though weak 5d moments would lower it by about 20 meV per atom) and hcp Zn.", "Er is calculated as trivalent, with its 4f electrons held in the core, so their moment and levels are left out. Its PAW file is pslibrary's, regenerated with an added f projector that was set by agreement with VASP.", "Holding 4f in the core leaves false steps in formation energy from one lanthanide to the next. The energy above the hull mostly cancels these steps. A frozen 4f shell overstates the lanthanides' contraction. In our r²SCAN tests against measured cells, insulators' volumes were typically 2% too large with Pr or Nd and 1 to 2% too small with Dy to Tm, against 0.5% too large with Y, La or Lu."], "values": {"formation_energy_eV_per_atom": -0.409, "energy_above_hull_meV_per_atom": 0, "band_gap_eV": 0.0, "states_at_fermi_level_per_eV_per_atom": 0.4, "unenhanced_sommerfeld_coefficient_mJ_per_K2_per_mol_of_atoms": 0.94, "density_g_per_cm3": 8.6, "volume_Å3_per_atom": 17.54, "magnetic_order_without_4f_moments": "none", "dimensions_of_bonding": 3, "is_polar": false, "nearest_neighbours_Å": {"Zn–Zn": 2.54, "Er–Zn": 2.94}, "neighbours": {"Er": "14 Zn at 2.94 to 3.37 Å", "Zn1": "5 Zn (3 at 2.54, 1 at 2.59 and 1 at 2.74 Å) and 5 Er (2 at 2.94, 2 at 3.14 and 1 at 3.19 Å)", "Zn2": "6 Zn at 2.54 to 2.75 Å and 4 Er (1 at 2.94, 2 at 2.95 and 1 at 3.13 Å)", "Zn3": "7 Zn at 2.54 to 3.02 Å and 5 Er (2 at 3.06, 1 at 3.09 and 2 at 3.37 Å) [distorted cuboctahedron]"}, "shortest_distances_of_other_pairs_Å": {"Er–Er": 3.73}, "lowest_mixture_of_other_formulas": [{"formula": "Er3Zn11", "space_group": "Immm", "share_of_atoms": 0.7, "formation_energy_eV_per_atom": -0.377, "structure_is_by_analogy": true}, {"formula": "ErZn2", "space_group": "Imma", "share_of_atoms": 0.3, "formation_energy_eV_per_atom": -0.455, "structure_is_from": "the Materials Project"}], "energy_above_that_mixture_meV_per_atom": -9}, "structure": {"cell": {"a": 6.614, "b": 4.288, "c": 9.893}, "sites": [["Er", "4c", 0.2194, 0.25, 0.1624], ["Zn", "4c", 0.0828, 0.25, 0.853], ["Zn", "4c", 0.2806, 0.25, 0.4569], ["Zn", "4c", 0.4621, 0.25, 0.8958]], "relaxed_in": "r²SCAN", "before_relaxation": {"source": "a calculated one from the Materials Project", "space_group": "Pnma", "cell": {"a": 6.597, "b": 4.286, "c": 9.93}, "sites": [["Er", "4c", 0.2203, 0.25, 0.1624], ["Zn", "4c", 0.0815, 0.25, 0.8528], ["Zn", "4c", 0.2811, 0.25, 0.4563], ["Zn", "4c", 0.4631, 0.25, 0.8969]]}}, "notes_on_the_results": {"notes": ["Learned potentials relaxed some other structures of this formula and put them higher, and DFT didn't calculate them, so one may still be lower. The nearest are in space groups Cmcm and P6_3/mmc, and are estimated to lie about 5 and 50 meV per atom higher.", "The relaxed crystal is itself among the listed phases, one from the Materials Project, and the Materials Project or the COD lists a sample in its space group.", "No lower state came from starting with parallel or opposed spins."]}, "run_times": {"relaxation_and_ground_state": ["The learned potential PET-OMat, first guess at the structure, which DFT may not use (16 atoms): 8 s on 4 vCPUs (Intel Xeon).", "Our DFT code, r²SCAN single point, 3 runs (16 atoms): from 15 s (120 k-points, light settings) to 20 s (36 k-points, spin-polarised) on 4 vCPUs (AMD EPYC), summing to 52 s.", "Our DFT code, r²SCAN single point, 9 runs: from 10 s (16 atoms, 120 k-points, spin-polarised, light settings) to 21 s (32 atoms, 60 k-points, spin-polarised, light settings) on 16 vCPUs (AMD EPYC), summing to 2.2 min.", "Our DFT code, r²SCAN relaxation (16 atoms, 140 k-points, 5 steps): 14 s on 16 vCPUs (AMD EPYC).", "Our DFT code, r²SCAN single point with band energies (16 atoms, 168 k-points, bands at 174 k-points): 26 s on 16 vCPUs (AMD EPYC).", "Together these used 51 vCPU-minutes."]}}